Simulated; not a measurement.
{"formula": "Li4Au2CdAl", "space_group": "P-4m2", "property": "electric field gradients and quadrupole couplings", "method": {"name": "r²SCAN", "program": "dft", "known_error": "These runs use's own PAW data, which differ from the ground state's."}, "notes": ["The gradients are for atoms at rest. Vzz is the tensor's principal value of largest size. A coupling is the size of eQVzz/h, for the isotope's tabulated quadrupole moment Q (Stone, IAEA, INDC(NDS)-0833, 2021). A site's number counts its element's sites in the structure's order.", "Spin–orbit coupling is left out, which can move the gradients at and beside Au. In our tests it moved some heavy elements' by next to nothing, and Bi's in Bi₂Se₃ by over half."], "caution": "Some of these results are doubtful; see the notes after them.", "structure": {"cell": {"a": 4.413, "c": 6.464}, "sites": [["Li", "1a", 0, 0, 0], ["Li", "1c", 0.5, 0.5, 0.5], ["Li", "2g", 0, 0.5, 0.2568], ["Au", "2g", 0, 0.5, 0.7205], ["Cd", "1b", 0.5, 0.5, 0], ["Al", "1d", 0, 0, 0.5]], "relaxed_in": "r²SCAN", "starting_structure": "a calculated one from the Open Quantum Materials Database"}, "values": {"sites": {"Li1": {"Vzz_1e21_V_per_m2": -0.03}, "Li2": {"Vzz_1e21_V_per_m2": 0.03}, "Li3": {"Vzz_1e21_V_per_m2": 0.01}, "Au": {"Vzz_1e21_V_per_m2": 6.81, "asymmetry": 0.7, "Vzz_axis": "at right angles to c", "isotope": "197Au", "quadrupole_coupling_size_MHz": 90.1, "highest_NQR_line_MHz": 48.6}, "Cd": {"Vzz_1e21_V_per_m2": -1.64, "asymmetry": 0.0}, "Al": {"Vzz_1e21_V_per_m2": 0.4, "asymmetry": 0.0, "isotope": "27Al", "quadrupole_coupling_size_MHz": 1.43, "highest_NQR_line_MHz": 0.429}}}, "ground_state": {"method": "r²SCAN", "program": "dft", "energy_above_hull_meV_per_atom": 0, "magnetic_order": "none"}, "notes_on_the_results": {"notes": ["By Löwdin's projections in the DFT code, Au's d orbitals hold 9.74 electrons, and dxy + dx²−y² − (dxz + dyz)/2 − dz² is −0.04, with z along the axis of Vzz. These counts move charge from anions to cations, so they compare only between sites with like neighbours, and to about 0.03 electron. A positive imbalance makes Vzz more positive, but uneven p orbitals, which aren't counted, often outweigh it.", "The gradient at Au is less sure than the known error says. Those of linear gold(I) were 11 to 38% too small, and those of square-planar gold(III) up to 1.9 mm/s off, most of all where the measured one is near zero.", "At Li1, Li2, Li3, Cd and Al, a coarser mesh of k-points may change the gradient by up to a quarter, or by 0.04 × 10²¹ V/m² where it is small.", "At Li1 the asymmetry comes out as 0.00, and 7Li's coupling and highest NQR line as 0.026 and 0.013 MHz. Only Vzz is given as a value, and it shows only that the gradient is near zero, since in a metal so small a one may be mostly the k-mesh's noise.", "At Li2 the asymmetry comes out as 0.00, and 7Li's coupling and highest NQR line as 0.033 and 0.017 MHz. Only Vzz is given as a value, and it shows only that the gradient is near zero, since in a metal so small a one may be mostly the k-mesh's noise.", "At Li3 the asymmetry comes out as 0.28, and 7Li's coupling and highest NQR line as 0.0089 and 0.0045 MHz. Only Vzz is given as a value, and it shows only that the gradient is near zero, since in a metal so small a one may be mostly the k-mesh's noise."]}, "run_times": {"this_property": ["r²SCAN single point with electric field gradients (8 atoms, 3,042 k-points): 81 s on 4 vCPUs (Intel Xeon).", "r²SCAN single point with electric field gradients on a coarser k-mesh as a check (8 atoms, 1,400 k-points): 18 s on 4 vCPUs (Intel Xeon).", "r²SCAN single point (8 atoms, 720 k-points): 12 s on 4 vCPUs (AMD EPYC).", "Together these used 7.4 vCPU-minutes."]}}